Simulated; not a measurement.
{"formula": "Ag3Sn", "space_group": "P6_3/mmc", "property": "relaxed structure and formation energy", "method": {"name": "r²SCAN", "program": "dft", "known_error": "On alloys and other crystals with few anions or none in our tests, it missed measured formation enthalpies by 0.05 eV per atom and volumes by 1.5% on average. Its competing phases and elements may have used one too. Put on one zero, their energies agreed within 0.13 meV per atom in nine of ten, but about one magnetic run in fifty ended in another state."}, "notes": ["A learned potential took the relaxation's first steps, and DFT finished it. No distortion of lower symmetry was looked for, except any that an order of spins or orbitals brings, so the crystal may be unstable against one.", "The values with spin–orbit coupling rest on a further run, with no atom moved. All the others leave it out.", "The hull is built from a list of measured and predicted phases of these elements, in the same method. Most of those were relaxed by a learned potential and then loosely by DFT, which in a few left the potential's cell as it was.", "In our tests the cohesive energies of 22 transition metals missed by 0.4 eV per atom on average, and a compound carries its elements' errors in proportion.", "The states at the Fermi level are averaged over about 0.1 eV.", "The formation energy is relative to fcc Ag and grey Sn.", "r²SCAN puts grey tin, the reference for Sn, about 0.1 eV per atom too far below white tin, the metal (against the real difference in Mehl et al., arXiv:2010.07168). So a metal's formation energy can be about 0.1 eV too high for each Sn atom, as our fit to measured intermetallics also finds, with a wide scatter. That changes its energy above the hull only where elemental Sn is a competing phase."], "values": {"formation_energy_eV_per_atom": 0.024, "energy_above_hull_meV_per_atom": 24, "cohesive_energy_eV_per_atom": 2.94, "band_gap_eV": 0.0, "states_at_fermi_level_per_eV_per_atom": 0.26, "unenhanced_sommerfeld_coefficient_mJ_per_K2_per_mol_of_atoms": 0.62, "density_g_per_cm3": 9.74, "volume_Å3_per_atom": 18.84, "magnetic_order": "none", "formation_energy_with_spin_orbit_eV_per_atom": 0.026, "band_gap_with_spin_orbit_eV": 0.0, "states_at_fermi_level_with_spin_orbit_per_eV_per_atom": 0.27, "dimensions_of_bonding": 3, "is_polar": false, "nearest_neighbours_Å": {"Ag–Ag": 2.94, "Ag–Sn": 2.98}, "neighbours": {"Ag": "8 Ag (4 at 2.94, 2 at 2.96 and 2 at 3.07 Å) and 4 Sn (2 at 2.98 and 2 at 3.02 Å) [anticuboctahedron]", "Sn": "12 Ag (6 at 2.98 and 6 at 3.02 Å) [anticuboctahedron]"}, "lowest_mixture_of_other_formulas": [{"formula": "Ag", "share_of_atoms": 0.75}, {"formula": "Sn", "share_of_atoms": 0.25}], "energy_above_that_mixture_meV_per_atom": 24}, "measured": ["Measured on Ag3Sn (Pmmn): band gap 0 eV (a metal, no gap).", "Measured on Ag3Sn (Cu3Ti type (oP8), Pmmn): density 9.93 g/cm³.", "Measured on Ag3Sn (Pmmn): density 9.83 g/cm³ (aged filings).", "Measured on Ag3Sn (ε, Pmmn): formation enthalpy -16.7 kJ/mol (298 K, nominal composition Ag0.744Sn0.256, tin solution calorimetry).", "Measured on Ag3Sn (Pmmn): formation enthalpy -18.8 kJ/mol (extrapolated from measurements at 327 to 427 K, at 298 K, by electromotive force measurements).", "Measured on Ag3Sn (Pmmn): volume 18.49 Å³/atom (diffraction)."], "structure": {"cell": {"a": 6.031, "c": 4.786}, "sites": [["Ag", "6h", 0.8366, 0.6732, 0.25], ["Sn", "2c", "1/3", "2/3", 0.25]], "relaxed_in": "r²SCAN", "before_relaxation": {"source": "a calculated one from the Alexandria database", "space_group": "P6_3/mmc", "cell": {"a": 6.111, "c": 4.804}, "sites": [["Ag", "6h", 0.8365, 0.673, 0.25], ["Sn", "2c", "1/3", "2/3", 0.25]]}}, "notes_on_the_results": {"notes": ["Another structure of this formula, one built by analogy in space group Cmcm, lies 6 meV per atom below the crystal. That structure has a formation energy of 0.018 eV per atom and 18.9 Å³ per atom, and is listed with 32 atoms in its primitive cell. On its own mesh of k-points, that structure's gap is zero in r²SCAN.", "Another structure of this formula, a measured one (COD 9011118) in space group Pmmn, lies 4 meV per atom below the crystal, which counts as a tie, and has nearly the same volume.", "The relaxed crystal is itself among the listed phases, one built by analogy with a form of Cu₃Sn.", "No lower state came from starting with parallel spins."]}, "run_times": {"relaxation_and_ground_state": ["The learned potential PET-MAD, first guess at the structure, which DFT may not use (8 atoms): 10 s on 4 vCPUs (AMD EPYC).", "r²SCAN single point, 5 runs (8 atoms): from 7 s (288 k-points, light settings) to 18 s (640 k-points) on 4 vCPUs (AMD EPYC), summing to 56 s.", "r²SCAN relaxation (8 atoms, 288 k-points, 4 steps): 21 s on 4 vCPUs (AMD EPYC).", "r²SCAN relaxation (8 atoms, 640 k-points, 5 steps): 9 s on 16 vCPUs (AMD EPYC).", "r²SCAN single point with band energies (8 atoms, 392 k-points, bands at 148 k-points): 15 s on 4 vCPUs (AMD EPYC).", "r²SCAN single point with density of states (8 atoms, 150 k-points, 1,200-point k-mesh for the density of states): 11 s on 4 vCPUs (AMD EPYC).", "r²SCAN+SOC single point with density of states (8 atoms, 150 k-points, 1,200-point k-mesh for the density of states): 23 s on 16 vCPUs (AMD EPYC).", "Together these used 16 vCPU-minutes."]}}